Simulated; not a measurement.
{"formula": "K3Cr2NpS6", "space_group": "C2/m", "property": "magnetic ground state among collinear orders", "method": {"name": "r²SCAN", "program": "dft", "known_error": "On compounds of Ce, Yb and the actinides in our tests, it told rightly whether a magnet has a net moment or is an antiferromagnet in 29 of 41, and gave moments to 30 of 43 that have no magnetic order."}, "notes": ["The moments are spins alone, and a site's is that within a sphere whose radius is about 0.4 of its atom's shortest bond.", "A label such as S1 counts that element's sites, in the structure's order.", "A partly filled 5f shell has several states in r²SCAN, and a calculation can end in one that is up to 0.1 eV per atom above the lowest, with another gap and another ranking of the magnetic orders.", "The moments on neptunium are the spins alone, without the orbital moment, which opposes the spin and is usually as large or larger. The real moments on neptunium, and their order, may be quite different, or they may vanish.", "r²SCAN puts the filled 5f levels of neptunium too high and the empty ones too low, so the real gap may be much wider than r²SCAN's."], "caution": "Some of these results are doubtful; see the notes after them.", "values": {"magnetic_order": "ferromagnetic", "kind_of_order_is_decided_in_this_method": false, "net_moment_μB_per_formula_unit": 10.0, "magnetisation_T": 0.43, "site_moments_μB": {"Cr": 2.97, "Np": 3.5, "S1": -0.07, "S2": -0.08}, "list_of_orders": null}, "structure": {"cell": {"a": 6.562, "b": 11.363, "c": 7.62, "beta": 106.89}, "sites": [["K", "2a", 0, 0, 0], ["K", "4g", 0, 0.3403, 0], ["Cr", "4h", 0, 0.167, 0.5], ["Np", "2d", 0, 0.5, 0.5], ["S", "4i", 0.1998, 0, 0.688], ["S", "8j", 0.2455, 0.3182, 0.6899]], "relaxed_in": "r²SCAN", "starting_structure": "a calculated one from the Alexandria database"}, "ground_state": {"method": "r²SCAN", "program": "dft", "energy_above_hull_meV_per_atom": null}, "notes_on_the_results": {"notes": ["The magnetic order is undecided, since the lowest states are too close to rank with confidence. One of them has opposed spins and no net moment, and the values are for another.", "No state is clearly lower than this one, of those found from 14 collinear starts. With the full k-points, and relaxed only where that promised a gain, the best other state lies 0.1 meV per Cr or Np atom lower. That is so slight that parallel spins are shown by convention. The gap depends on the order: in r²SCAN and on the same k-points, another state, with opposed spins and no net moment, has a gap that is 0.05 eV wider.", "The d and f electrons can settle in several states here, and a plain start needn't reach the lowest. So after a first relaxation and search of the magnetic orders, the DFT code searched for it, on coarse settings and with no symmetry imposed. The r²SCAN structure and order were then found again, starting from that search's orbitals. A lower state may still exist, as in a larger cell. The starts and orders that this record tells of are the second search's. Each search of the orbitals was also tried with a negligible U, of 10⁻⁶ eV, which can change where it ends. The crystal isn't compared with competing phases, since their orbitals weren't searched in that way. The ground state wasn't run with spin–orbit coupling."]}}